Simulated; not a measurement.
{"formula": "Ta3WSeS7", "space_group": "R3m", "property": "band gap", "method": {"name": "HSE06, without phonons or spin–orbit coupling", "program": "dft", "known_error": "In our tests HSE06 left no gap in two magnets that are measured to have one of about 1 eV or more."}, "notes": ["The calculation keeps the crystal's symmetry, so it could miss a gap that needs orbitals or charges to order, or atoms to pair.", "Spin–orbit coupling, which is left out, can open a gap in a partly filled 4d or 5d shell.", "An atomic sphere holds only a third to three quarters of a 4d or 5d ion's spin."], "caution": "Some of these results are doubtful; see the notes after them.", "structure": {"cell": {"a": 3.305, "c": 74.24}, "sites": [["Ta", "3a", 0, 0, 0], ["Ta", "3a", 0, 0, 0.2503], ["Ta", "3a", 0, 0, 0.5007], ["W", "3a", 0, 0, 0.7483], ["Se", "3a", 0, 0, 0.4376], ["S", "3a", 0, 0, 0.1463], ["S", "3a", 0, 0, 0.1884], ["S", "3a", 0, 0, 0.3948], ["S", "3a", 0, 0, 0.6456], ["S", "3a", 0, 0, 0.6877], ["S", "3a", 0, 0, 0.8959], ["S", "3a", 0, 0, 0.938]], "relaxed_in": "r²SCAN+rVV10", "starting_structure": "a calculated one, made by putting other elements into a structure from the Materials Project or the Crystallography Open Database and relaxing it with the learned potential PET-OMat"}, "values": {"band_gap_eV": 0.0, "sizes_of_the_largest_moments_within_atomic_spheres_μB": {"Ta": 0.36}}, "ground_state": {"method": "r²SCAN+rVV10", "program": "dft", "energy_above_hull_meV_per_atom": 13, "band_gap_eV": 0.0, "band_gap_with_spin_orbit_eV": 0.0, "magnetic_order": "ferromagnetic", "kind_of_order_is_decided_in_this_method": false}, "notes_on_the_results": {"notes": ["Neither spin has a gap at the Fermi level in HSE06.", "HSE06's run for the gap ends with other moments than the ground state's: the net moment per formula unit goes from 1.93 to 2.34 μB.", "The remaining notes are on the crystal's structure and ground state.", "The crystal's relaxation moved far from the starting structure.", "The magnetic order is undecided, since the lowest states are too close to rank with confidence. DFT often gives a metal weak moments that the real one lacks, so this one's may not be real."]}, "run_times": {"this_property": ["HSE06 single point with band energies, 2 runs (12 atoms, 64 k-points, bands at 5 k-points, spin-polarised): 91 s to 1.7 min each on 16 vCPUs (AMD EPYC).", "PBEsol+U single point, 2 runs (12 atoms, 25 k-points, spin-polarised): 17 to 28 s each on 4 vCPUs (AMD EPYC).", "PBEsol+U search for the lowest filling of the orbitals (12 atoms, 25 k-points, spin-polarised, light settings): 2.1 min on 4 vCPUs (AMD EPYC).", "PBEsol+U single point, 4 runs (12 atoms, 25 k-points, spin-polarised): 16 to 19 s each on 4 vCPUs (AMD EPYC), summing to 68 s.", "Together these used 68 vCPU-minutes."]}}